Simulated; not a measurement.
{"formula": "C19H10BrCl3O", "space_group": "P-1", "property": "refractive index and optical absorption", "method": {"name": "r²SCAN+rVV10 by independent particles, moved to HSE06's gap, without excitons, local fields, phonons or spin–orbit coupling", "program": "dft", "known_error": "In our tests on three crystals of molecules or rare-gas atoms the refractive index was 6 to 9% too high, partly because their relaxed cells are denser than the measured ones."}, "notes": ["Local fields, which are strong in a molecule or a molecular ion, would lower the index most along its bonds, and can halve the birefringence, though they hardly changed a carbonate's.", "The onsets rest on HSE06's gap, which is too narrow in such crystals, and leave out excitons, which lower a real edge and so take back much of that error, or reverse it. In our two tests, that gap lay 0.3 and 0.4 eV above the measured edge of absorption.", "Coordinates of k are in the reciprocal axes of the conventional cell.", "The remaining notes are on the crystal's structure and ground state.", "In a crystal of molecules, the gap in r²SCAN+rVV10 was typically 35 to 45% narrower than by G₀W₀ in our tests."], "values": {"refractive_index_at_long_wavelengths": 1.89, "electronic_permittivity": 3.59, "refractive_index_at_589_nm": 1.98, "refractive_index_at_589_nm_by_polarisation": {"at 44° from a": 1.76, "at 45° from c": 1.94, "at 31° from b": 2.21}, "birefringence_at_long_wavelengths": 0.366, "birefringence_at_589_nm": 0.449, "abbe_number": 12, "onset_of_direct_absorption_at_1_per_μm_eV": 3.14, "onset_above_band_gap_eV": 0.15, "onset_of_direct_absorption_at_10_per_μm_eV": 3.91, "direct_absorption_at_589_nm_per_μm": 0, "efficiency_of_an_ideal_solar_cell_0.5_μm_thick_by_direct_absorption_percent": 2.9}, "structure": {"cell": {"a": 7.196, "b": 9.645, "c": 12.383, "alpha": 73.26, "beta": 91.62, "gamma": 87.51}, "sites": [["C", "2i", 0.0425, 0.0915, 0.3592], ["C", "2i", 0.0643, 0.1121, 0.7478], ["C", "2i", 0.1246, 0.9073, 0.2688], ["C", "2i", 0.1444, 0.9326, 0.6565], ["C", "2i", 0.1308, 0.7551, 0.9624], ["C", "2i", 0.1462, 0.8156, 0.0493], ["C", "2i", 0.1763, 1.0102, 0.3222], ["C", "2i", 0.2002, 0.0331, 0.7099], ["C", "2i", 0.1868, 0.5473, 0.8877], ["C", "2i", 0.1956, 0.6106, 0.9772], ["C", "2i", 0.2294, 0.7355, 0.1546], ["C", "2i", 0.2479, 0.4062, 0.903], ["C", "2i", 0.2598, 0.4554, 0.3739], ["C", "2i", 0.2715, 0.5258, 0.0851], ["C", "2i", 0.2715, 0.8128, 0.2402], ["C", "2i", 0.2888, 0.5912, 0.1738], ["C", "2i", 0.3156, 0.3225, 0.0109], ["C", "2i", 0.3282, 0.3788, 0.1004], ["C", "2i", 0.3652, 0.5041, 0.2856], ["H", "2i", 0.082, 0.1703, 0.4017], ["H", "2i", 0.106, 0.1918, 0.7886], ["H", "2i", 0.0694, 0.8176, 0.8811], ["H", "2i", 0.1029, 0.9281, 0.037], ["H", "2i", 0.1306, 0.6127, 0.8059], ["H", "2i", 0.2444, 0.3582, 0.8341], ["H", "2i", 0.3229, 1.0244, 0.3356], ["H", "2i", 0.346, 0.0515, 0.7206], ["H", "2i", 0.3828, 0.3116, 0.1821], ["H", "2i", 0.5134, 0.4751, 0.2975], ["O", "2i", 0.4279, 0.7986, 0.2851], ["Br", "2i", 0.3288, 0.827, 0.6016], ["Cl", "2i", 0.0214, 0.4883, 0.367], ["Cl", "2i", 0.3491, 0.3537, 0.5045], ["Cl", "2i", 0.3829, 0.1417, 0.0298]], "relaxed_in": "r²SCAN+rVV10", "starting_structure": "a measured one from the Crystallography Open Database"}, "ground_state": {"method": "r²SCAN+rVV10", "program": "dft", "energy_above_hull_meV_per_atom": 242, "magnetic_order": "none"}, "notes_on_the_results": {"notes": ["Every transition is moved up by 0.68 eV, which makes the least direct gap 3.13 eV, as in HSE06. The band gap in HSE06 is 2.99 eV, and without phonons nothing is absorbed between the two.", "The transition across r²SCAN+rVV10's least direct gap, at a point near k = (−0.24, 0.39, 0.54), is weak: its Kane energy 2|p|²/m is 0.07 eV, as a mean over polarisations. The first transition at that point whose mean Kane energy is 1 eV or more lies 1.01 eV higher.", "Some polarisation reaches 1 per μm at 3.13 eV, and each has done so by 3.49 eV. But they don't all reach it at once until 3.91 eV.", "Up to 10 eV, the mean ε₂, smoothed by 0.1 eV, has 6 peaks, of which the lowest in energy and the most prominent are 0.82 at 3.4 eV, 4.7 at 4.2 eV, 4.0 at 4.8 eV and 3.3 at 5.5 eV.", "Sunlight (AM1.5G) offers 1.9 mA/cm² above the band gap of 2.99 eV, of which a film 500 nm thick on a mirror, with no reflection at its front, absorbs 1.2 by direct transitions. With only the radiative loss of a perfect absorber with that gap, a film's efficiency would be 2.9%.", "The remaining notes are on the crystal's structure and ground state.", "Its volume ends 9% smaller than in the measured structure from which it began. The calculation leaves out thermal and zero-point expansion."]}, "run_times": {"this_property": ["HSE06 single point with band energies (68 atoms, 12 k-points, bands at 7 k-points): 90 s on 32 vCPUs (Intel Xeon).", "r²SCAN+rVV10 single point with independent-particle optics (68 atoms, 24 k-points, 304 bands, k·p interpolation between the k-points): 47 s on 16 vCPUs (AMD EPYC).", "r²SCAN+rVV10 single point with independent-particle optics (68 atoms, 24 k-points, 1 k-point for the optics, 92 empty bands): 33 s on 16 vCPUs (Intel Xeon).", "Together these used 69 vCPU-minutes."]}}